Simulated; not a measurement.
{"formula": "Na2PtS2", "space_group": "Cmc2_1", "property": "effective masses", "method": {"name": "r²SCAN without spin–orbit coupling or phonons, as the bare bands' conductivity masses, averaged over each edge's carriers at 300 K", "program": "The DFT code and BoltzTraP2 26.3.1", "known_error": "In our tests against HSE06 with spin–orbit coupling, r²SCAN's mean masses were 8% off for the electrons of 12 semiconductors and 13% off for the holes of nine, which were mostly too light."}, "notes": ["A carrier's mass is the harmonic mean over directions.", "The distance to the next band is the least at one k-point, among the states within 0.1 eV of the edge.", "Coordinates of k are in the reciprocal axes of the conventional cell.", "The remaining notes are on the crystal's structure and ground state.", "The gap in r²SCAN is typically 20 to 30% too narrow, by our tests."], "structure": {"cell": {"a": 3.56, "b": 10.368, "c": 10.844}, "sites": [["Na", "4a", 0, 0.0676, 0], ["Na", "4a", 0, 0.3282, 0.2156], ["Pt", "4a", 0, 0.3647, 0.8772], ["S", "4a", 0, 0.0506, 0.2593], ["S", "4a", 0, 0.2198, 0.4955]], "relaxed_in": "r²SCAN", "starting_structure": "a calculated one from the Materials Project"}, "values": {"electron_mass_mₑ": 0.67, "electron_masses_by_direction_mₑ": {"along a": 0.28, "along c": 1.5, "along b": 5.3}, "electron_density_of_states_mass_mₑ": 2.0, "effective_density_of_conduction_states_at_300_K_per_cm3": 7.1e+19, "conduction_bottom_at": "near k = (0.25, 0.01, 0)", "distance_to_the_next_conduction_band_eV": 0.21, "hole_mass_mₑ": 1.8, "hole_masses_by_direction_mₑ": {"along a": 0.84, "along c": 3.0, "along b": 8.9}, "hole_density_of_states_mass_mₑ": 3.8, "effective_density_of_valence_states_at_300_K_per_cm3": 1.9e+20, "valence_top_at": "zone-boundary point k = (0, 1, 0)", "distance_to_the_next_valence_band_eV": 0.0}, "ground_state": {"method": "r²SCAN", "program": "dft", "energy_above_hull_meV_per_atom": 0, "magnetic_order": "none"}, "run_times": {"this_property": ["r²SCAN single point with band energies, 2 runs (10 atoms, 81 k-points): 17 s (bands at 66 k-points) and 20 s (bands at 1 k-point) on 4 vCPUs.", "r²SCAN single point with band energies, 5 runs (10 atoms, 81 k-points): from 11 s (bands at 258 k-points) to 22 s (bands at 283 k-points) on 16 vCPUs (AMD EPYC), summing to 77 s.", "BoltzTraP2, band interpolation and Boltzmann transport (10 atoms, 4 bands, 829 irreducible k-points): 28 s on 4 vCPUs (Intel Xeon).", "Together these used 25 vCPU-minutes."]}}